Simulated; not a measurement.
{"formula": "Ba2Pd2Ga", "space_group": "C2/c", "property": "relaxed structure and formation energy", "method": {"name": "r²SCAN", "program": "dft", "known_error": "On alloys and other crystals with few anions or none in our tests, it missed measured formation enthalpies by 0.05 eV per atom and volumes by 1.5% on average. Its competing phases and elements may have used any of our builds. Put on one zero, their energies agreed within 0.13 meV per atom in nine of ten, but about one magnetic run in fifty ended in another state."}, "notes": ["A learned potential took the relaxation's first steps, and DFT finished it. No distortion of lower symmetry was looked for, except any that an order of spins or orbitals brings, so the crystal may be unstable against one.", "The hull is built from a list of measured and predicted phases of these elements, in the same method. Most of those were relaxed by a learned potential and then loosely by DFT, which in a few left the potential's cell as it was.", "In our tests the cohesive energies of 22 transition metals missed by 0.4 eV per atom on average, and a compound carries its elements' errors in proportion.", "The states at the Fermi level are averaged over about 0.1 eV.", "The formation energy is relative to bcc Ba, fcc Pd (ferromagnetic in r²SCAN, unlike the real metal; the moments lower that metal by about 10 meV per Pd atom) and α-Ga.", "Our list of phases has no other structure of this formula, so none was compared."], "values": {"formation_energy_eV_per_atom": -0.636, "energy_above_hull_meV_per_atom": 23, "cohesive_energy_eV_per_atom": 3.66, "band_gap_eV": 0.0, "states_at_fermi_level_per_eV_per_atom": 0.28, "unenhanced_sommerfeld_coefficient_mJ_per_K2_per_mol_of_atoms": 0.67, "density_g_per_cm3": 6.98, "volume_Å3_per_atom": 26.53, "magnetic_order": "none", "dimensions_of_bonding": 3, "is_polar": false, "nearest_neighbours_Å": {"Pd–Ga": 2.62, "Ba–Pd": 3.23}, "neighbours": {"Ba": "6 Pd at 3.23 to 3.39 Å, 4 Ga (2 at 3.60, 1 at 3.65 and 1 at 3.81 Å) and 5 Ba at 3.85 to 3.95 Å", "Pd": "2 Ga at 2.62 and 2.65 Å (111° apart), 2 Pd at 2.98 and 3.17 Å and 6 Ba at 3.23 to 3.39 Å", "Ga": "4 Pd (2 at 2.62 and 2 at 2.65 Å) and 8 Ba (4 at 3.60, 2 at 3.65 and 2 at 3.81 Å)"}, "lowest_mixture_of_other_formulas": [{"formula": "BaPdGa", "space_group": "P2_13", "share_of_atoms": 0.6, "formation_energy_eV_per_atom": -0.705, "structure_is_from": "Alexandria"}, {"formula": "BaPd", "space_group": "P6_3/mmc", "share_of_atoms": 0.4, "formation_energy_eV_per_atom": -0.589, "structure_is_from": "the Materials Project"}], "energy_above_that_mixture_meV_per_atom": 23}, "structure": {"cell": {"a": 10.561, "b": 6.292, "c": 8.205, "beta": 103.29}, "sites": [["Ba", "8f", 0.1498, 0.1324, 0.1468], ["Pd", "8f", 0.1208, 0.3753, 0.5052], ["Ga", "4e", 0, 0.613, 0.25]], "relaxed_in": "r²SCAN", "before_relaxation": {"source": "a calculated one from the Alexandria database", "space_group": "C2/c", "cell": {"a": 10.646, "b": 6.335, "c": 8.317, "beta": 102.92}, "sites": [["Ba", "8f", 0.1508, 0.1288, 0.1484], ["Pd", "8f", 0.1212, 0.3749, 0.5055], ["Ga", "4e", 0, 0.6103, 0.25]]}}, "notes_on_the_results": {"notes": ["The relaxed crystal is itself among the listed phases, one built by analogy with a form of Ca₂Pd₂Ga.", "No lower state came from starting with parallel spins.", "It has no gap, as the valence and conduction bands overlap, by at least 0.50 eV."]}, "run_times": {"relaxation_and_ground_state": ["The learned potential PET-MAD, first guess at the structure, which DFT may not use (10 atoms): 12 s on 4 vCPUs (AMD EPYC).", "r²SCAN single point, 2 runs (10 atoms): 14 s (147 k-points, light settings) and 16 s (36 k-points, spin-polarised) on 4 vCPUs (Intel Xeon).", "r²SCAN single point, 3 runs (10 atoms): from 12 s (147 k-points, spin-polarised, light settings) to 13 s (320 k-points) on 16 vCPUs (Intel Xeon), summing to 38 s.", "r²SCAN relaxation (10 atoms, 144 k-points, 6 steps): 15 s on 16 vCPUs (Intel Xeon).", "r²SCAN single point with band energies, 3 runs (10 atoms, 192 k-points): from 10 s (bands at 30 k-points) to 29 s (bands at 234 k-points) on 16 vCPUs (Intel Xeon), summing to 53 s.", "Together these used 31 vCPU-minutes."]}}